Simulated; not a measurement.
{"formula": "HfZnAl", "space_group": "P-6m2", "property": "Bader charges", "method": {"name": "r²SCAN, with Bader's analysis of the density", "program": "our DFT code", "known_error": "In our tests on over 100 crystals, our DFT code's and VASP's mean charges of an element differed by 0.01 e in the median, and by about 0.3 e at most, in perchlorates, where our DFT code's match a calculation with all the electrons."}, "notes": ["A Bader charge is not an oxidation state: in a salt it's usually smaller, and in an alloy it also counts how the atoms share the space.", "Our own script averages the atoms' charges, and gives any maximum of the density on a bond between two like atoms of a non-metal or metalloid to those atoms.", "Electrons between the atoms, as in an electride, count as an atom's unless the density has a maximum there.", "The values leave out spin–orbit coupling."], "caution": "The crystal's structure or ground state is in some doubt; see the notes after the results.", "values": {"mean_charges_e": {"Hf": 1.17, "Zn": -1.51, "Al": 0.34}, "mean_basin_volumes_Å3": {"Hf": 16.1, "Zn": 20.5, "Al": 14.1}}, "structure": {"cell": {"a": 4.311, "c": 3.146}, "sites": [["Hf", "1a", 0, 0, 0], ["Zn", "1d", "1/3", "2/3", 0.5], ["Al", "1f", "2/3", "1/3", 0.5]], "relaxed_in": "r²SCAN", "starting_structure": "a calculated one from the Alexandria database"}, "ground_state": {"method": "r²SCAN", "program": "our DFT code", "energy_above_hull_meV_per_atom": 18, "magnetic_order": "none"}, "notes_on_the_results": {"notes": ["The remaining notes are on the crystal's structure and ground state.", "The crystal lies 18 meV per atom above another structure of this formula, one from the Materials Project in space group Imma."]}, "run_times": {"this_property": ["Our DFT code, r²SCAN single point with Bader charges (3 atoms, 5,376 k-points): 22 s on 4 vCPUs (AMD EPYC)."]}}